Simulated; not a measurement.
{"formula": "BaNbTeO6", "space_group": "P-31c", "property": "orbital make-up of the electronic states", "method": {"name": "r²SCAN, with Löwdin's projections of the states", "program": "our DFT code", "known_error": "In our tests on 61 crystals, our DFT code and VASP agreed within 0.05 eV on a centre and 1 point on a share nine times in ten, but another choice of orbitals often changes a share by 10 to 60% of itself, and typically moves a centre by 0.1 eV, or by 0.3 for an early metal's d and 0.7 for a metal's p."}, "notes": ["Our DFT code projects the states on free atoms' orbitals, made orthogonal by Löwdin's method, and our own script averages over energy, so counts and shares are approximate.", "A shell's centre is the mean energy of the middle 80% of its filled states, over all its element's atoms, and its marks are the means around their 10% and 90% points. Its count includes its share of the bonds, so a formally empty shell has one too.", "What a shell has below the lowest energy that is counted, as in the 2s bands of N, O and F, is left out, so its count can be short.", "Energies are from the Fermi level, and states are counted down to −12 eV, or −17 for Ba 5p and Te 5s. A shell may have gaps between its marks, so its centre is a mean and needn't be a level. Weight in a distant band can pull a mark far out, and the centre too.", "Densities of states are of both spins, and are converged to about 5%, except beside narrow peaks and in dips. Those at the Fermi level are averaged over about 0.1 eV, so beside a steep edge they take in its tail.", "The rest of the states lies in shells that aren't named, such as most elements' outer s, or in no orbital, as between the atoms. Most metals' empty p shells aren't projected on, so their neighbours' counts and shares take in part of that weight.", "The empty d shell of Ba is projected on for the shares, and not for the counts.", "The d shell of Ba is wide enough to take in part of the neighbours' states, so its weight at the Fermi level can be too high.", "These states are calculated without spin–orbit coupling, which would split Ba 5p and Te 5p."], "caution": "The crystal's structure or ground state is in some doubt; see the notes after the results.", "structure": {"cell": {"a": 5.436, "c": 11.316}, "sites": [["Ba", "2b", 0, 0, 0], ["Nb", "2c", "1/3", "2/3", 0.25], ["Te", "2d", "2/3", "1/3", 0.25], ["O", "12i", 0.0013, 0.3987, 0.1498]], "relaxed_in": "r²SCAN", "starting_structure": "a calculated one from the Alexandria database"}, "values": {"filled_shells": {"Ba 5p": {"electrons_per_atom": 5.9, "centre_eV": -13.0, "lower_mark_eV": -13.2, "upper_mark_eV": -12.1}, "Nb 4d": {"electrons_per_atom": 2.6, "centre_eV": -5.83, "lower_mark_eV": -7.9, "upper_mark_eV": -2.1}, "Te 5s": {"electrons_per_atom": 1.1, "centre_eV": -9.79, "lower_mark_eV": -12.6, "upper_mark_eV": -0.3}, "Te 5p": {"electrons_per_atom": 1.4, "centre_eV": -7.69, "lower_mark_eV": -8.0, "upper_mark_eV": -5.9}, "O 2p": {"electrons_per_atom": 4.9, "centre_eV": -4.86, "lower_mark_eV": -7.5, "upper_mark_eV": -3.5}}, "states_at_the_fermi_level_per_eV_per_atom": 0.24, "mean_states_per_eV_per_atom_in_ranges_from_the_fermi_level": {"−1.5 to 0 eV": 0.074, "−0.3 to 0 eV": 0.17, "0 to 0.3 eV": 0.31, "0 to 1.5 eV": 0.084}, "shares_at_the_fermi_level_percent": {"O 2p": 43, "Te 5s": 25, "Nb 4d": 25, "Ba 5d": 1, "Te 5p": 1, "the rest": 4}, "states_at_the_fermi_level_per_eV_per_atom_of_its_element": {"Ba 5d": 0.027, "Nb 4d": 0.53, "Te 5s": 0.54, "Te 5p": 0.026, "O 2p": 0.15}}, "ground_state": {"method": "r²SCAN", "program": "our DFT code", "energy_above_hull_meV_per_atom": 130, "magnetic_order": "none"}, "notes_on_the_results": {"notes": ["Within 1.5 eV of the Fermi level the density of states, per eV and atom and averaged over about 0.1 eV, is highest (0.33) at +0.15 eV. It stays above half of that from −0.18 to +0.33 eV. Unaveraged, it is under 0.002, as in a gap or a very light band, from about −3.17 to −1.02 eV.", "The remaining notes are on the crystal's structure and ground state.", "By the formula's charges, its Te has a partly filled s shell, so in the real crystal those ions may split into two valences and open a gap. In our tests BaBiO₃, SrBiO₃ and BiO₂ were metals with one Bi site, but had gaps in lower forms with two."]}, "run_times": {"this_property": ["Our DFT code, r²SCAN single point with density of states, 2 runs (18 atoms, 256 k-points, 1,176-point k-mesh for the density of states): 25 to 30 s each on 16 vCPUs (AMD EPYC).", "Of these, the runs added for the analysis of the shells (methods run: r²SCAN) used 6.7 vCPU-minutes.", "Of these, the runs added for the analysis of the Fermi level (methods run: r²SCAN) used 8.0 vCPU-minutes.", "A calculation may also rest on runs that weren't added for it."]}}